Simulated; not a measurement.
{"formula": "KCu2NbSe4", "space_group": "Ama2", "property": "infrared spectrum", "method": {"name": "r²SCAN+rVV10, from the harmonic vibrations at Γ and the Born charges, with the response to a field in r²SCAN", "program": "dft", "known_error": "In our tests of r²SCAN on 200 measured infrared and Raman lines of 41 crystals, half of the frequencies were within 1.6% and nine in ten within 7%, soft ones worst, but no intensity was compared with a measurement."}, "notes": ["By symmetry, the optical modes are 9A2, seen in Raman spectra alone; and 13A1 + 9B1 + 14B2, seen in both Raman and infrared spectra.", "Only a few kinds of bond are examined in naming a mode's motion, so it may also stretch others.", "The lines are at their harmonic, transverse frequencies. Stability away from Γ wasn't calculated. Intensities are areas, averaged over directions and for a mole of the formula as it's written. A relative one has the largest as 100, and is null where symmetry forbids the line. Brackets give the direction of the field that is absorbed. Only the main shares of the kinetic energy are given.", "The remaining notes are on the crystal's structure and ground state.", "r²SCAN+rVV10 puts Cu's and Ag's filled d levels too high, so such a compound's gap is typically 0.6 to 1.1 eV too narrow, and can close."], "values": {"infrared_active_lines": 36, "strongest_line_cm-1": 329, "its_intensity_km_per_mol": 148, "total_intensity_km_per_mol": 564, "highest_polar_longitudinal_frequency_cm-1": 339, "lines": [{"frequency_cm-1": 35, "symmetry": "B1 (∥ a)", "relative_intensity": 9, "raman_active": true, "kinetic_energy": "Se 66%, K 17%, Cu 17%"}, {"frequency_cm-1": 41, "symmetry": "A2", "relative_intensity": null, "raman_active": true, "kinetic_energy": "Se 86%"}, {"frequency_cm-1": 48, "symmetry": "B1 (∥ a)", "relative_intensity": 29, "raman_active": true, "kinetic_energy": "K 75%, Se 15%"}, {"frequency_cm-1": 49, "symmetry": "A2", "relative_intensity": null, "raman_active": true, "kinetic_energy": "K 87%"}, {"frequency_cm-1": 50, "symmetry": "B2 (∥ b)", "relative_intensity": 0, "raman_active": true, "kinetic_energy": "Se 61%, Nb 20%, Cu 18%"}, {"frequency_cm-1": 64, "symmetry": "A1 (∥ c)", "relative_intensity": 0, "raman_active": true, "kinetic_energy": "Se 41%, Cu 35%, K 19%"}, {"frequency_cm-1": 66, "symmetry": "A2", "relative_intensity": null, "raman_active": true, "kinetic_energy": "Se 57%, Cu 36%"}, {"frequency_cm-1": 72, "symmetry": "B1 (∥ a)", "relative_intensity": 0, "raman_active": true, "kinetic_energy": "Se 59%, Cu 40%"}, {"frequency_cm-1": 74, "symmetry": "A1 (∥ c)", "relative_intensity": 12, "raman_active": true, "kinetic_energy": "K 63%, Se 20%"}, {"frequency_cm-1": 75, "symmetry": "B2 (∥ b)", "relative_intensity": 1, "raman_active": true, "kinetic_energy": "Cu 35%, Se 34%, K 31%"}, {"frequency_cm-1": 78, "symmetry": "A2", "relative_intensity": null, "raman_active": true, "kinetic_energy": "Cu 49%, Se 43%"}, {"frequency_cm-1": 80, "symmetry": "B2 (∥ b)", "relative_intensity": 19, "raman_active": true, "kinetic_energy": "K 82%"}, {"frequency_cm-1": 84, "symmetry": "B1 (∥ a)", "relative_intensity": 0, "raman_active": true, "kinetic_energy": "Se 82%"}, {"frequency_cm-1": 87, "symmetry": "A1 (∥ c)", "relative_intensity": 3, "raman_active": true, "kinetic_energy": "K 70%, Se 17%"}, {"frequency_cm-1": 87, "symmetry": "B2 (∥ b)", "relative_intensity": 23, "raman_active": true, "kinetic_energy": "K 72%, Cu 17%"}, {"frequency_cm-1": 93, "symmetry": "A1 (∥ c)", "relative_intensity": 14, "raman_active": true, "kinetic_energy": "Se 39%, K 37%, Cu 16%"}, {"frequency_cm-1": 105, "symmetry": "A2", "relative_intensity": null, "raman_active": true, "kinetic_energy": "Se 79%, Nb 20%"}, {"frequency_cm-1": 123, "symmetry": "B2 (∥ b)", "relative_intensity": 7, "raman_active": true, "kinetic_energy": "Se 58%, Nb 23%"}, {"frequency_cm-1": 129, "symmetry": "A1 (∥ c)", "relative_intensity": 1, "raman_active": true, "kinetic_energy": "Se 66%, Nb 23%"}, {"frequency_cm-1": 132, "symmetry": "B1 (∥ a)", "relative_intensity": 4, "raman_active": true, "kinetic_energy": "Se 65%, Cu 19%, Nb 15%"}, {"frequency_cm-1": 143, "symmetry": "B2 (∥ b)", "relative_intensity": 2, "raman_active": true, "kinetic_energy": "Cu 54%, Se 45%"}, {"frequency_cm-1": 149, "symmetry": "A1 (∥ c)", "relative_intensity": 4, "raman_active": true, "kinetic_energy": "Se 68%, Cu 16%, Nb 15%"}, {"frequency_cm-1": 152, "symmetry": "B2 (∥ b)", "relative_intensity": 1, "raman_active": true, "kinetic_energy": "Se 60%, Cu 33%"}, {"frequency_cm-1": 155, "symmetry": "A2", "relative_intensity": null, "raman_active": true, "kinetic_energy": "Se 53%, Cu 35%", "motion": "stretches Cu–Se"}, {"frequency_cm-1": 157, "symmetry": "A1 (∥ c)", "relative_intensity": 0, "raman_active": true, "kinetic_energy": "Cu 63%, Se 29%", "motion": "stretches Cu–Se"}, {"frequency_cm-1": 162, "symmetry": "B2 (∥ b)", "relative_intensity": 0, "raman_active": true, "kinetic_energy": "Se 51%, Cu 36%", "motion": "stretches Cu–Se"}, {"frequency_cm-1": 165, "symmetry": "B1 (∥ a)", "relative_intensity": 0, "raman_active": true, "kinetic_energy": "Cu 66%, Se 28%", "motion": "stretches Cu–Se"}, {"frequency_cm-1": 169, "symmetry": "A1 (∥ c)", "relative_intensity": 1, "raman_active": true, "kinetic_energy": "Se 67%, Cu 30%", "motion": "stretches Cu–Se"}, {"frequency_cm-1": 174, "symmetry": "B2 (∥ b)", "relative_intensity": 1, "raman_active": true, "kinetic_energy": "Cu 49%, Se 45%", "motion": "stretches Cu–Se"}, {"frequency_cm-1": 182, "symmetry": "A1 (∥ c)", "relative_intensity": 5, "raman_active": true, "kinetic_energy": "Se 73%, Cu 26%", "motion": "stretches Cu–Se"}, {"frequency_cm-1": 182, "symmetry": "A2", "relative_intensity": null, "raman_active": true, "kinetic_energy": "Se 70%, Cu 30%", "motion": "stretches Cu–Se"}, {"frequency_cm-1": 186, "symmetry": "B1 (∥ a)", "relative_intensity": 0, "raman_active": true, "kinetic_energy": "Cu 51%, Se 49%", "motion": "stretches Cu–Se"}, {"frequency_cm-1": 191, "symmetry": "A2", "relative_intensity": null, "raman_active": true, "kinetic_energy": "Se 61%, Cu 38%", "motion": "stretches Cu–Se"}, {"frequency_cm-1": 191, "symmetry": "B2 (∥ b)", "relative_intensity": 1, "raman_active": true, "kinetic_energy": "Se 51%, Cu 48%", "motion": "stretches Cu–Se"}, {"frequency_cm-1": 195, "symmetry": "B1 (∥ a)", "relative_intensity": 2, "raman_active": true, "kinetic_energy": "Cu 60%, Se 39%", "motion": "stretches Cu–Se"}, {"frequency_cm-1": 196, "symmetry": "B2 (∥ b)", "relative_intensity": 0, "raman_active": true, "kinetic_energy": "Cu 52%, Se 48%", "motion": "stretches Cu–Se"}, {"frequency_cm-1": 196, "symmetry": "A1 (∥ c)", "relative_intensity": 3, "raman_active": true, "kinetic_energy": "Cu 53%, Se 46%", "motion": "stretches Cu–Se"}, {"frequency_cm-1": 247, "symmetry": "A1 (∥ c)", "relative_intensity": 0, "raman_active": true, "kinetic_energy": "Se 99%", "motion": "stretches Nb–Se"}, {"frequency_cm-1": 251, "symmetry": "B2 (∥ b)", "relative_intensity": 1, "raman_active": true, "kinetic_energy": "Se 92%"}, {"frequency_cm-1": 313, "symmetry": "B2 (∥ b)", "relative_intensity": 26, "raman_active": true, "kinetic_energy": "Nb 54%, Se 41%", "motion": "stretches Nb–Se"}, {"frequency_cm-1": 313, "symmetry": "A1 (∥ c)", "relative_intensity": 29, "raman_active": true, "kinetic_energy": "Nb 55%, Se 41%", "motion": "stretches Nb–Se"}, {"frequency_cm-1": 317, "symmetry": "A2", "relative_intensity": null, "raman_active": true, "kinetic_energy": "Nb 56%, Se 42%", "motion": "stretches Nb–Se"}, {"frequency_cm-1": 319, "symmetry": "B1 (∥ a)", "relative_intensity": 51, "raman_active": true, "kinetic_energy": "Nb 54%, Se 42%", "motion": "stretches Nb–Se"}, {"frequency_cm-1": 329, "symmetry": "A1 (∥ c)", "relative_intensity": 100, "raman_active": true, "kinetic_energy": "Nb 60%, Se 37%", "motion": "stretches Nb–Se"}, {"frequency_cm-1": 333, "symmetry": "B2 (∥ b)", "relative_intensity": 28, "raman_active": true, "kinetic_energy": "Nb 59%, Se 37%", "motion": "stretches Nb–Se"}]}, "structure": {"cell": {"a": 7.62, "b": 18.814, "c": 5.639}, "sites": [["K", "4b", 0.25, 0.1822, 0], ["Cu", "4a", 0, 0, 0.2634], ["Cu", "4b", 0.25, 0.3929, 0.2453], ["Nb", "4b", 0.25, 0.3895, 0.7454], ["Se", "4b", 0.25, 0.2868, 0.4904], ["Se", "4b", 0.25, 0.4972, 0.4972], ["Se", "8c", 0.0089, 0.1076, 0.4964]], "relaxed_in": "r²SCAN+rVV10", "starting_structure": "a measured one from the Crystallography Open Database"}, "ground_state": {"method": "r²SCAN+rVV10", "program": "dft", "energy_above_hull_meV_per_atom": 0, "magnetic_order": "none"}, "notes_on_the_results": {"notes": ["The Born charges, as means over directions and each element's atoms, are 1.49 for K, 0.23 for Cu, 1.85 for Nb and −0.95 for Se. A line's dipole needn't follow from the mean Born charges, since their principal values run from −0.08 to 0.47 for Cu, from 1.09 to 3.00 for Nb and from −2.79 to −0.14 for Se."]}, "run_times": {"this_property": ["r²SCAN+rVV10 finite-difference Γ-point phonons with their ground state (16 atoms, 48 k-points): 12 s on one H100 GPU.", "r²SCAN DFPT permittivity and Born charges with their ground state (16 atoms, 48 k-points, further k-points of its own for the field's response): 5 s on one H100 GPU.", "Together these used 17 s of an H100."]}}